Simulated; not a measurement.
{"formula": "ScVO4", "space_group": "C2/m", "property": "phonon spectrum", "method": {"name": "harmonic phonons by finite displacements in r²SCAN", "program": "Our DFT code for the forces and phonopy 4.13 for the dynamical matrices, with our own scripts for the force constants, their interpolation and the sums", "known_error": "In our tests of r²SCAN, 11 of 136 crystals with a measured structure had an imaginary mode, and in 7 crystals whose lowest mode was at 20i to 73i cm⁻¹, VASP's lay within 9 cm⁻¹ of it. Those tests had phonopy's usual interpolation, and not this one, which hasn't been tested against measurement. It's least sure for the softest sound waves, which it can make too stiff or too soft, above all in layers, chains or molecules."}, "notes": ["The force constants are from frozen waves at 6 distinct wavevectors, on a superlattice that is at least 7 Å across.", "The LO–TO splitting is from Born charges and ε∞ found by perturbation theory in our DFT code with r²SCAN.", "The optical frequencies at Γ are without the shift of the longitudinal modes.", "The zone's boundary is listed only where a wave doubles the cell.", "A negative frequency is an imaginary one.", "Wavevectors q are in the reciprocal axes of the conventional cell.", "The remaining notes are on the crystal's structure and ground state.", "In our tests on thirteen oxides of pentavalent V, the gap in r²SCAN was from 13% narrower than the measured one to 30% wider, and more often wider."], "caution": "Some of these results are doubtful; see the notes after them.", "values": {"has_imaginary_modes": true, "most_imaginary_frequency_cm-1": -201, "most_imaginary_at": "Γ", "highest_frequency_cm-1": 1045, "optical_frequencies_at_gamma_cm-1": [-201, -187, 125, 134, 141, 156, 164, 232, 235, 243, 249, 252, 276, 288, 310, 328, 349, 356, 400, 430, 430, 430, 437, 466, 485, 487, 516, 651, 684, 828, 858, 928, 935], "highest_longitudinal_frequency_at_gamma_cm-1": 1045, "frequencies_at_zone_boundary_cm-1": {"q = (0, 0, 1/2)": [-199, -188, 46, 65, 80, 112, 124, 134, 149, 202, 217, 221, 231, 260, 263, 305, 308, 319, 326, 338, 351, 427, 432, 432, 443, 460, 486, 488, 503, 512, 652, 684, 837, 850, 938, 1044], "q = (1, 0, 0)": [-197, -186, 61, 69, 131, 140, 141, 155, 213, 220, 222, 242, 243, 250, 255, 276, 281, 289, 325, 347, 351, 357, 423, 435, 438, 452, 465, 474, 545, 600, 651, 685, 826, 912, 962, 998], "q = (1, 0, 1/2)": [-192, -190, 60, 64, 89, 120, 137, 156, 215, 222, 236, 237, 242, 254, 262, 274, 280, 303, 336, 340, 391, 398, 427, 427, 433, 449, 470, 475, 536, 562, 651, 685, 798, 905, 947, 1016], "q = (1/2, 1/2, 1/2)": [92, 118, 123, 153, 158, 176, 191, 192, 200, 208, 255, 261, 281, 311, 337, 344, 359, 373, 376, 377, 378, 391, 400, 433, 445, 458, 462, 476, 642, 664, 706, 740, 803, 864, 934, 942], "q = (1/2, 1/2, 0)": [117, 124, 125, 143, 144, 172, 177, 186, 202, 203, 270, 270, 286, 320, 326, 336, 361, 362, 374, 376, 390, 390, 398, 422, 447, 454, 470, 484, 639, 669, 704, 752, 818, 882, 910, 923]}, "dispersion_cm-1": {"(ζ, 0, 0)": {"ζ = 0": [-201, -187, 0, 0, 0, 125, 134, 141, 164, 171, 232, 236, 243, 249, 252, 276, 291, 324, 328, 349, 381, 400, 430, 430, 437, 437, 485, 487, 516, 584, 651, 685, 828, 928, 935, 1004], "ζ = 1/2*": [-199, -187, 43, 43, 105, 132, 141, 154, 172, 198, 226, 230, 243, 247, 253, 273, 287, 325, 334, 343, 351, 394, 425, 426, 436, 449, 473, 483, 528, 594, 651, 685, 827, 917, 950, 1001], "ζ = 1": [-197, -186, 61, 69, 131, 140, 141, 155, 213, 220, 222, 242, 243, 250, 255, 276, 281, 289, 325, 347, 351, 357, 423, 435, 438, 452, 465, 474, 545, 600, 651, 685, 826, 912, 962, 998]}, "(0, ζ, 0)": {"ζ = 0": [-187, 0, 0, 0, 125, 134, 141, 156, 164, 175, 235, 243, 248, 252, 276, 288, 310, 326, 328, 349, 356, 400, 430, 430, 437, 466, 485, 487, 516, 631, 685, 794, 828, 858, 928, 935], "ζ = 1/2*": [117, 119, 129, 141, 158, 174, 180, 183, 188, 208, 269, 270, 284, 322, 329, 334, 358, 360, 369, 375, 394, 396, 397, 422, 451, 456, 457, 490, 640, 670, 705, 748, 818, 882, 910, 923], "ζ = 1": [-197, -186, 61, 69, 131, 140, 141, 155, 213, 220, 222, 242, 243, 250, 255, 276, 281, 289, 325, 347, 351, 357, 423, 435, 438, 452, 465, 474, 545, 600, 651, 685, 826, 912, 962, 998]}, "(0, 0, ζ)": {"ζ = 0": [-201, -187, 0, 0, 0, 125, 134, 141, 161, 164, 232, 243, 249, 252, 265, 276, 290, 328, 341, 349, 369, 400, 430, 430, 437, 463, 484, 485, 516, 521, 651, 685, 828, 882, 928, 1045], "ζ = 1/4*": [-200, -188, 31, 43, 57, 110, 128, 138, 152, 192, 224, 235, 245, 255, 259, 283, 308, 318, 336, 343, 359, 418, 428, 432, 440, 465, 486, 488, 499, 524, 652, 684, 831, 866, 934, 1045], "ζ = 1/2": [-199, -188, 46, 65, 80, 112, 124, 134, 149, 202, 217, 221, 231, 260, 263, 305, 308, 319, 326, 338, 351, 427, 432, 432, 443, 460, 486, 488, 503, 512, 652, 684, 837, 850, 938, 1044]}}, "density_of_states": {"bin_width_cm-1": 100, "percent_of_modes": [4, 18, 17, 20, 17, 2, 6, 3, 5, 6, 1], "percent_imaginary": 1.6}, "mean_frequency_cm-1": null, "zero_point_energy_meV_per_atom": null, "vibrational_entropy_J_per_K_mol_atoms": null, "isochoric_heat_capacity_J_per_K_mol_atoms": null}, "measured": ["Measured on ScVO4 (I41/a): highest zone-centre phonon 826.1 cm⁻¹ (powder, Raman)."], "structure": {"cell": {"a": 12.41, "b": 3.727, "c": 6.857, "beta": 106.18}, "sites": [["Sc", "4i", 0.2007, 0, 0.301], ["V", "4i", 0.1008, 0, 0.7363], ["O", "4i", 0.0404, 0, 0.3367], ["O", "4i", 0.1392, 0, 0.9871], ["O", "4i", 0.2408, 0, 0.6367], ["O", "4i", 0.3753, 0, 0.2975]], "relaxed_in": "r²SCAN", "starting_structure": "a calculated one from the Open Quantum Materials Database"}, "ground_state": {"method": "r²SCAN", "program": "our DFT code", "energy_above_hull_meV_per_atom": 88, "magnetic_order": "none"}, "notes_on_the_results": {"notes": ["For the interpolation, each force constant, apart from the dipoles' part, which is summed by Ewald's method, is shared among its pair's periodic images, with weights that fall as the seventh power of their distance, and the shares are then adjusted to meet Born and Huang's conditions of rotational invariance and zero stress. That leaves the modes at the superlattice's own wavevectors as they were calculated.", "There are imaginary modes at 4 of the 6 wavevectors that were calculated. The lowest calculated mode is 201i cm⁻¹ at Γ. It has 65% of its kinetic energy on V and 28% on O, and moves the atoms mostly along b. V moves furthest. So the crystal would distort at 0 K, unless zero-point motion prevents it. Heat can make such a structure stable, which harmonic phonons can't show.", "The sums over the modes don't count as values, since they need every mode to be real. With every imaginary mode, which is 1.6% of all, taken as a real one of the same size, the sums over the zone give a mean frequency of 393 cm⁻¹, a zero-point energy of 73.0 meV per atom, and at 298 K an entropy of 18.0 and a heat capacity of 18.3 J/(K·mol of atoms). The lowest gap in the spectrum runs from 837 to 850 cm⁻¹.", "The dispersion's lines are in the reciprocal axes of the conventional cell, and run from Γ up to the wave that doubles the primitive cell. A point with * is interpolated, which is least sure for the lowest branches, and can make a real mode imaginary, or an imaginary one real. At ζ = 0 the longitudinal modes have their shift for that direction. On a superlattice under 10 Å across, a low mode with * can be off by half or more, as one was in our test of HfVGe.", "The remaining notes are on the crystal's structure and ground state.", "The crystal lies 88 meV per atom above another structure of this formula, a measured one (COD 4501809) in space group I4_1/amd."]}, "run_times": {"this_property": ["Our DFT code, r²SCAN single point, 25 runs (12 atoms, 128 k-points): 38 to 77 s each on 4 vCPUs (Intel Xeon), summing to 20 min.", "Our DFT code, r²SCAN single point, 72 runs (24 atoms, 64 k-points): 8 to 32 s each on 16 vCPUs, summing to 22 min.", "Our DFT code, r²SCAN DFPT permittivity and Born charges with their ground state (12 atoms, 108 k-points, further k-points of its own for the field's response): 19 s on 16 vCPUs (Intel Xeon).", "phonopy, phonon spectrum and thermal properties from given force constants (12 atoms): 5 s on 4 vCPUs (AMD EPYC).", "phonopy, phonon spectrum and thermal properties from given force constants (12 atoms): 26 s on 1 vCPU (Intel Xeon).", "phonopy, phonon density of states from given force constants (12 atoms): 12 s on 1 vCPU (Intel Xeon).", "phonopy, phonon dispersion from given force constants (12 atoms): 1 s on 1 vCPU (Intel Xeon).", "Together these used 7.3 vCPU-hours."]}}